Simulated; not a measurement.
{"formula": "K3AsS4", "space_group": "Pnma", "property": "spontaneous polarisation and its reversal", "method": {"name": "the symmetry of the structure as r²SCAN+rVV10 relaxed it, within 0.03 Å", "program": "dft", "known_error": "A shallow polar well can be lost in this method, as that of SbSI, a real ferroelectric, was in our tests."}, "notes": ["The remaining notes are on the crystal's structure and ground state.", "The gap in r²SCAN+rVV10 is typically 20 to 30% too narrow, by our tests."], "structure": {"cell": {"a": 9.045, "b": 10.523, "c": 9.244}, "sites": [["K", "4c", 0.1406, 0.25, 0.0842], ["K", "8d", 0.0554, 0.5435, 0.299], ["As", "4c", 0.2198, 0.25, 0.5209], ["S", "4c", 0.0043, 0.25, 0.4142], ["S", "4c", 0.1896, 0.25, 0.7536], ["S", "8d", 0.161, 0.5793, 0.9617]], "relaxed_in": "r²SCAN+rVV10", "starting_structure": "a calculated one from the Materials Project"}, "values": {"spontaneous_polarisation_μC_per_cm2": 0}, "ground_state": {"method": "r²SCAN+rVV10", "program": "dft", "energy_above_hull_meV_per_atom": 0, "magnetic_order": "none"}, "notes_on_the_results": {"notes": ["The polar starting structure relaxes into one that isn't polar, and so has nothing to reverse.", "The remaining notes are on the crystal's structure and ground state.", "The crystal's relaxation began in space group Pna2_1 with 32 atoms in the primitive cell, and ended within 0.03 Å of the higher symmetry of space group Pnma.", "An estimate puts this formula's other structure higher. It rests on a stored DFT result in the DFT code's r²SCAN, shifted by a fit to the scale of the DFT code's r²SCAN+rVV10. Only the shift depends on a structure that a learned potential relaxed."]}}